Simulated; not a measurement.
{"material": "amorphous SiO₂/largely crystalline HfO₂ with an oxide layer of 50% Lu and 50% Nd", "family": "dipole layers between amorphous silica and largely crystalline hafnia", "design": {"dopant": "Lu", "codopant": "Nd", "share": 50}, "added_cations_1e14_per_cm2": {"Lu": 3.63, "Nd": 3.63}, "method": "Learned potentials made this structure. NEP89 quenched the two films, and PET-MAD relaxed them, and then, with every mass set to 25 u, melted the middle of the stack at 5000 K, held it at 3200 K for 4.5 ps, cooled it to 1400 K in 9 ps and then to 100 K, and relaxed it. r²SCAN in our DFT code at 500 eV (PAW, Γ point, dipole correction) then relaxed it for up to 12 steps, towards 0.12 eV/Å. Atoms tagged 0 stayed where the potentials put them, and those tagged 2 moved as one body. The undoped stacks' and crystalline oxides' values were calculated beforehand in our DFT code, with the same PAW files. A threshold shift is the vacuum step of a blank, which is the same stack with a layer of HfO₂, less this stack's. The learned potential is poor for open 4f shells, so it melted La in place of Nd, and only the DFT relaxation tells the two apart. There Nd is trivalent, with its 4f electrons held in the core, so their levels are left out of the gap.", "check_against_measurements": "This method missed its check: for six elements, differences between mean shifts were 0.32 V off, where 0.25 was allowed and predicting no change gives 0.44. That supports a large change's direction, and not its size. The other quantities are unchecked. No measured shift was compared for Lu. No measured shift was compared for Nd.", "limits": "There is no silicon channel, gate metal or fixed charge, and the layer was put at the interface by hand. The potentials have no explicit long-range electrostatics. PET-MAD's energies favour large dipoles more than r²SCAN's do, so it probably exaggerates differences between layers. The slab's free faces can set its gap. The melt's height is fixed by an assumed volume for each oxide, which the added thickness mostly repeats.", "note": "This is one small glass. Its step scatters from glass to glass by 0.6 to 1.2 V, depending on the layer, so only the mean of many is a prediction. A state's shares are as our DFT code divides it among the atoms, and another division would give other shares.", "caution": "Some of these results are doubtful; see the notes after them.", "zero_of_the_shifts": "The blank only adds HfO₂ to HfO₂, which should shift nothing, yet its vacuum step lies 0.26 ± 0.05 V from that of the stack with no layer, for an unknown cause. So the zero of these shifts is unsure by about that much, and those from the blank were mostly more negative than the measured ones.", "threshold_shift_of_all_cells_V": {"mean": -0.295, "standard_error": 0.064, "cells": 128, "mean_from_the_stack_with_no_layer": -0.03}, "r2SCAN": {"vacuum_step_hafnia_less_silica_eV": -1.214, "slab_gap_eV": 4.019, "highest_filled_state_shares": {"O": 0.92, "Si": 0.02, "Hf": 0.0, "Nd": 0.02, "Lu": 0.04}, "lowest_empty_state_shares": {"O": 0.5, "Si": 0.02, "Hf": 0.44, "Nd": 0.02, "Lu": 0.02}, "threshold_shift_V": -0.016, "largest_force_left_eV_per_angstrom": 1.503, "dopants": {"Lu": {"effective_coordination_number": 4.96, "oxygen_bond_angstrom": 2.186, "share_of_its_oxygens_on_Si": 0.27, "share_of_its_oxygens_on_Hf": 0.67}, "Nd": {"effective_coordination_number": 4.89, "oxygen_bond_angstrom": 2.355, "share_of_its_oxygens_on_Si": 0.59, "share_of_its_oxygens_on_Hf": 0.41}}, "Si_O_Si_bridges": 38, "oxygens_on_one_Si": 20, "O_O_bonds": 0}, "structure_from_the_learned_potentials": {"cell_angstrom": [10.5, 10.5, 29.0], "elements": "O Si O O Si Si O O O O O Si O Si O Si O O Si O O O O Si Si O Si O Si O Si O O O Si Si O O Si O O O Si O Si O Si Si Si O O O Si Si O O O Si O O O O O O O Si O O O O O O O O O Hf Hf O O O O O O O O Hf O O O O O O O Hf O O O O O O Hf Hf O O O O Hf O Hf Hf O O O Hf Hf O O O O Hf O O O Hf O Hf O O O Hf Hf Hf O Hf O Hf O Hf Hf Hf Hf O O Hf Nd O O Lu Nd O Nd O Lu O O O Lu O O Lu O Nd O O", "tags": "10000011001001100010110110111100101010111001000100110000111000100000101021221112222212211222121221111221111112211112122111212222222222111122111111111111111111111111", "positions_angstrom": [[8.585, 9.247, 9.569], [5.124, 1.172, 6.13], [5.323, 3.706, 8.468], [8.865, 1.651, 5.833], [7.66, 2.62, 6.352], [10.136, 1.412, 6.803], [8.292, 1.599, 20.054], [3.56, 0.381, 10.507], [8.237, 4.099, 6.1], [4.528, 6.225, 8.474], [7.365, 10.368, 11.369], [8.641, 9.618, 7.96], [7.549, 8.554, 5.109], [1.067, 2.663, 16.108], [1.406, 5.598, 11.454], [0.167, 6.698, 8.494], [8.772, 8.165, 7.258], [3.753, 8.69, 8.935], [2.83, 9.986, 9.364], [9.89, 0.076, 7.682], [8.868, 4.013, 9.809], [5.318, 0.908, 16.96], [0.75, 8.021, 7.698], [0.045, 6.55, 11.544], [7.684, 1.484, 11.067], [2.434, 0.303, 7.994], [7.292, 8.873, 10.592], [7.296, 7.764, 11.727], [1.992, 4.158, 10.865], [3.21, 4.34, 9.811], [5.025, 7.752, 8.519], [9.002, 6.321, 5.29], [6.345, 1.874, 10.17], [10.246, 2.674, 7.832], [9.651, 6.451, 15.442], [6.013, 2.256, 8.665], [1.159, 10.494, 12.766], [3.163, 4.462, 7.071], [9.899, 2.862, 9.487], [0.27, 7.983, 12.255], [3.647, 5.056, 15.101], [3.552, 1.296, 5.75], [1.809, 5.321, 6.769], [2.085, 8.843, 16.073], [9.44, 5.14, 6.318], [1.423, 5.681, 8.322], [2.34, 0.419, 6.384], [9.089, 0.933, 16.073], [8.935, 7.883, 5.65], [7.305, 10.165, 7.236], [1.415, 9.515, 9.964], [2.945, 6.942, 13.324], [4.047, 4.688, 8.463], [1.264, 8.144, 6.149], [5.156, 1.198, 7.768], [0.493, 4.634, 6.048], [6.17, 8.278, 9.554], [6.056, 1.146, 15.51], [9.214, 1.458, 10.255], [9.471, 5.82, 7.796], [0.996, 1.225, 5.979], [10.416, 8.448, 5.245], [9.484, 5.629, 12.272], [2.024, 6.709, 5.902], [6.22, 2.295, 5.64], [6.49, 9.203, 6.188], [7.465, 2.416, 7.956], [5.609, 8.139, 7.043], [10.205, 6.973, 9.996], [2.268, 9.375, 5.862], [0.857, 3.149, 10.249], [5.518, 10.246, 5.453], [4.49, 4.94, 23.841], [6.966, 6.671, 18.04], [6.974, 10.189, 22.074], [8.449, 3.189, 23.461], [7.543, 6.827, 19.988], [3.269, 10.386, 19.089], [4.759, 8.61, 17.9], [1.724, 3.186, 22.075], [4.492, 8.438, 23.838], [6.971, 3.19, 22.078], [9.697, 3.198, 21.873], [4.492, 1.439, 23.838], [0.603, 6.3, 14.664], [5.859, 4.94, 22.368], [4.45, 10.191, 21.881], [5.81, 5.344, 13.074], [5.971, 8.218, 20.318], [1.724, 6.686, 22.077], [2.05, 1.434, 23.888], [9.744, 1.441, 23.827], [5.956, 5.029, 20.334], [0.611, 4.936, 22.36], [8.39, 7.161, 14.741], [7.304, 8.44, 23.889], [2.049, 4.934, 23.89], [0.368, 1.581, 20.084], [0.596, 9.759, 18.882], [5.589, 1.493, 19.947], [7.139, 1.608, 18.334], [0.614, 8.435, 22.358], [4.446, 6.691, 21.882], [8.54, 5.1, 19.458], [6.191, 3.391, 18.162], [1.639, 3.372, 14.8], [9.56, 3.276, 19.804], [2.87, 2.848, 19.313], [5.166, 9.85, 19.475], [0.614, 1.435, 22.357], [7.305, 1.438, 23.888], [6.248, 5.07, 16.151], [3.586, 9.622, 13.862], [9.212, 10.261, 19.642], [4.843, 3.5, 19.667], [2.05, 8.437, 23.889], [9.925, 7.554, 16.704], [6.973, 6.689, 22.079], [1.727, 10.186, 22.072], [1.968, 4.738, 18.698], [5.221, 7.724, 15.516], [5.323, 2.256, 14.578], [9.743, 4.941, 23.834], [2.106, 5.138, 13.829], [9.744, 8.438, 23.829], [8.45, 6.687, 23.462], [4.444, 3.194, 21.883], [9.697, 6.69, 21.873], [7.302, 4.939, 23.891], [3.195, 3.185, 23.467], [8.45, 10.187, 23.459], [5.862, 1.438, 22.367], [9.7, 10.19, 21.873], [3.197, 10.185, 23.464], [8.831, 8.311, 19.771], [7.755, 4.74, 17.52], [1.904, 1.403, 16.767], [5.356, 4.296, 14.636], [3.196, 6.685, 23.467], [5.862, 8.439, 22.366], [1.905, 1.147, 18.765], [8.711, 3.012, 18.0], [0.643, 4.615, 20.174], [1.015, 8.272, 17.593], [7.608, 4.882, 11.489], [2.602, 3.644, 12.293], [6.093, 10.158, 14.899], [10.429, 9.85, 11.2], [7.602, 8.632, 16.263], [1.897, 6.687, 18.228], [5.199, 7.751, 13.288], [7.724, 2.569, 12.216], [4.896, 6.537, 17.308], [7.549, 1.665, 16.015], [10.116, 2.08, 15.697], [0.957, 3.699, 17.386], [4.146, 9.591, 16.066], [9.079, 0.487, 17.662], [9.097, 10.1, 15.232], [1.662, 8.588, 13.89], [9.171, 5.104, 16.192], [3.096, 1.065, 12.578], [7.068, 10.1, 18.75], [3.956, 5.0, 18.511]]}, "structure_after_r2SCAN": {"cell_angstrom": [10.5, 10.5, 29.0], "elements": "O Si O O Si Si O O O O O Si O Si O Si O O Si O O O O Si Si O Si O Si O Si O O O Si Si O O Si O O O Si O Si O Si Si Si O O O Si Si O O O Si O O O O O O O Si O O O O O O O O O Hf Hf O O O O O O O O Hf O O O O O O O Hf O O O O O O Hf Hf O O O O Hf O Hf Hf O O O Hf Hf O O O O Hf O O O Hf O Hf O O O Hf Hf Hf O Hf O Hf O Hf Hf Hf Hf O O Hf Nd O O Lu Nd O Nd O Lu O O O Lu O O Lu O Nd O O", "tags": "10000011001001100010110110111100101010111001000100110000111000100000101021221112222212211222121221111221111112211112122111212222222222111122111111111111111111111111", "positions_angstrom": [[8.602, 9.26, 9.544], [5.124, 1.172, 6.13], [5.323, 3.706, 8.468], [8.865, 1.651, 5.833], [7.66, 2.62, 6.352], [10.136, 1.412, 6.803], [8.977, 0.674, 19.232], [3.576, 0.295, 10.525], [8.237, 4.099, 6.1], [4.528, 6.225, 8.474], [7.325, 10.388, 11.345], [8.641, 9.618, 7.96], [7.549, 8.554, 5.109], [1.427, 1.818, 15.623], [1.799, 5.434, 11.253], [0.167, 6.698, 8.494], [8.772, 8.165, 7.258], [3.753, 8.69, 8.935], [2.794, 9.969, 9.374], [9.89, 0.076, 7.682], [8.819, 4.028, 9.689], [5.934, -0.11, 16.243], [0.75, 8.021, 7.698], [0.401, 6.24, 11.475], [7.593, 1.539, 11.088], [2.434, 0.303, 7.994], [7.347, 8.922, 10.551], [7.604, 7.719, 11.568], [2.072, 3.885, 10.765], [3.24, 4.095, 9.706], [5.025, 7.752, 8.519], [9.002, 6.321, 5.29], [6.27, 1.83, 10.164], [10.246, 2.674, 7.832], [10.02, 5.72, 14.813], [6.013, 2.256, 8.665], [1.502, 10.151, 12.788], [3.163, 4.462, 7.071], [9.834, 2.847, 9.467], [0.571, 7.65, 12.212], [4.438, 4.3, 14.553], [3.552, 1.296, 5.75], [1.809, 5.321, 6.769], [2.32, 8.071, 15.89], [9.44, 5.14, 6.318], [1.423, 5.681, 8.322], [2.34, 0.419, 6.384], [9.604, 0.056, 15.247], [8.935, 7.883, 5.65], [7.305, 10.165, 7.236], [1.362, 9.517, 9.971], [3.339, 6.534, 13.213], [4.047, 4.688, 8.463], [1.264, 8.144, 6.149], [5.156, 1.198, 7.768], [0.493, 4.634, 6.048], [6.14, 8.254, 9.632], [6.498, 0.237, 14.726], [9.085, 1.547, 10.306], [9.471, 5.82, 7.796], [0.996, 1.225, 5.979], [10.416, 8.448, 5.245], [9.972, 5.131, 12.131], [2.024, 6.709, 5.902], [6.22, 2.295, 5.64], [6.49, 9.203, 6.188], [7.465, 2.416, 7.956], [5.609, 8.139, 7.043], [10.247, 6.808, 10.043], [2.268, 9.375, 5.862], [0.8, 3.056, 10.215], [5.518, 10.246, 5.453], [5.247, 4.017, 23.036], [7.551, 5.707, 17.254], [7.731, 9.266, 21.268], [9.206, 2.266, 22.655], [8.272, 5.871, 19.148], [4.055, 9.662, 18.005], [5.225, 7.472, 17.473], [2.481, 2.263, 21.27], [5.249, 7.515, 23.033], [7.728, 2.267, 21.273], [10.453, 2.274, 21.068], [5.249, 0.516, 23.033], [1.054, 5.797, 14.24], [6.616, 4.017, 21.563], [5.206, 9.268, 21.076], [6.038, 5.073, 12.446], [6.831, 7.323, 19.562], [2.481, 5.762, 21.272], [2.807, 0.511, 23.083], [10.501, 0.518, 23.022], [6.72, 4.095, 19.517], [1.368, 4.013, 21.555], [8.684, 6.298, 14.12], [8.061, 7.517, 23.084], [2.806, 4.01, 23.085], [1.058, 0.656, 19.385], [1.3, 8.879, 18.366], [6.273, 0.59, 19.198], [7.7, 0.692, 17.559], [1.371, 7.512, 21.552], [5.202, 5.768, 21.077], [9.296, 4.177, 18.623], [6.699, 2.463, 17.32], [2.117, 3.02, 14.834], [10.282, 2.332, 18.923], [3.551, 1.893, 18.481], [5.846, 8.895, 18.801], [1.371, 0.512, 21.552], [8.062, 0.515, 23.083], [6.973, 4.1, 15.228], [3.903, 9.187, 13.763], [9.873, 9.362, 18.914], [5.48, 2.616, 18.893], [2.807, 7.514, 23.083], [10.118, 6.857, 16.061], [7.73, 5.766, 21.273], [2.484, 9.263, 21.266], [2.57, 3.757, 17.923], [5.734, 7.112, 15.048], [5.598, 1.392, 13.985], [10.5, 4.018, 23.029], [2.679, 4.674, 13.65], [10.501, 7.514, 23.024], [9.207, 5.764, 22.656], [5.201, 2.271, 21.078], [10.454, 5.767, 21.067], [8.059, 4.016, 23.086], [3.952, 2.262, 22.662], [9.207, 9.264, 22.653], [6.618, 0.515, 21.561], [10.457, 9.266, 21.067], [3.953, 9.262, 22.659], [9.683, 7.322, 18.741], [8.339, 3.807, 16.726], [2.4, 0.532, 15.955], [6.095, 3.501, 13.654], [3.953, 5.762, 22.662], [6.619, 7.516, 21.561], [2.466, 0.245, 17.955], [9.207, 2.06, 17.207], [1.38, 3.738, 19.44], [1.17, 7.217, 17.203], [7.936, 5.427, 11.198], [2.721, 3.244, 12.131], [6.672, 9.327, 13.992], [10.534, 9.567, 11.485], [7.989, 7.915, 15.536], [2.146, 5.586, 17.394], [5.413, 7.474, 12.916], [7.472, 2.658, 12.251], [5.504, 5.484, 16.443], [8.039, 0.731, 15.235], [10.588, 1.288, 14.922], [1.223, 2.33, 17.206], [4.391, 8.792, 15.952], [9.725, -0.501, 16.806], [9.634, 9.314, 14.253], [1.973, 8.166, 13.772], [9.808, 4.28, 15.507], [3.409, 0.743, 12.678], [7.672, 9.153, 17.95], [4.505, 4.194, 17.917]]}, "notes_on_the_results": {"known_limit": "Where our DFT code holds a lanthanide's 4f shell in the core, it uses pslibrary's PAW files with an added f projector. That projector was set by agreement with VASP, so a repeat in VASP isn't wholly independent. "}, "run_times": ["melt and quench of 2 cells with the learned potential PET-MAD, 64 runs (164 atoms): 2,451 to 6,297 s each on 4 vCPUs (AMD EPYC, Intel Xeon).", "r²SCAN relaxation in our DFT code, 128 runs (164 atoms): 128 to 1,250 s each on 16 vCPUs (AMD EPYC, Intel Xeon).", "HSE06 single point in our DFT code, 4 runs (164 atoms): 422 to 1,020 s each on 16 vCPUs (AMD EPYC, Intel Xeon)."]}